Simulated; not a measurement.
{"material": "amorphous Zn₀.₈Si₀.₂O₀.₈₇N₀.₂₂ on GaN", "family": "amorphous insulators on GaN and silicon carbide", "design": {"channel": "GaN", "host": "Zn", "guest": "Si", "share": 0.2, "nitrogen": 0.2}, "what": "one periodic stack of amorphous Zn₀.₈Si₀.₂O₀.₈₇N₀.₂₂ and GaN(0001), with two interfaces", "formula": "Ga120Zn56H18N136O69Si14", "method": "Quenched from the melt with the learned potential PET-MAD, and partly relaxed in r²SCAN with the channel's inner planes held. The barriers use this stack's line-up, HSE06 edges for the channel, and dielectric-dependent PBE0 edges for the vibrating glass. The channel is two mirrored halves, whose backs are capped with hydrogen and face each other across a gap.", "check_against_measurements": {"summary": "Barriers for holes were compared with 18 photoemission values from three groups, mostly of simple oxides on GaN. A change of insulator within one group's values was 0.63 eV off, against 1.03 eV for predicting no change, but among the metal oxides alone it was hardly better than predicting no change. Barriers for electrons failed the same check (1.6 eV off, no better than no change), and oxynitrides, the interface's own dipole and the other properties are unchecked.", "properties": {"barrier for holes": {"bar": "missed, with an error in a change of 0.63 eV, where 0.5 was allowed and predicting no change gives 1.03", "least_change_taken_as_resolved": "0.65 eV"}}, "failed": {"barrier for electrons": "an error in a change of 1.63 eV, against a bar of 0.50 and 1.60 for predicting no change"}}, "known_limit": "Against 12 measured cases on GaN and SiC, ten of this method's conduction edges were within about 0.8 eV, as often high as low. MgO's was about 3 eV too low, and that of an oxide of Al and Ti 1.5 eV too high. So a change in the barrier for electrons between insulators was no better than predicting none.", "caveats": ["By our own rule, a cell is partly crystallised if its cations' strongest Bragg peak is over half a perfect crystal's. Glassy ones have 0.15 to 0.4 of it, and some lie between.", "The hybrid's gaps of these glasses can miss those of real films by about 2 eV either way. Silica's is 9.9 eV against a measured 8.9 (Afanas'ev and Stesmans, 2000), and MgO's barriers on GaN are 2.3 eV for holes and 0.1 for electrons, against a measured 1.2 and 2.8 (Supardan and colleagues, 2019)."], "against_photoemission": "This very pair wasn't compared. In the check's ZnO on GaN, the barrier for holes is 0.71 eV below one group's measured value. Nitrogen moves the valence edge, and this design may miss by another amount.", "quench_ps": 14.7, "partly_crystallised": false, "strongest_bragg_peak_of_the_cations": 0.325, "barriers_ev": {"electrons": 0.552, "holes": -0.169}, "r2scan_gap_at_one_k_point_ev": 1.204, "largest_force_left_ev_angstrom": 0.076, "structure_from_learned_potential": {"lattice_angstrom": [[9.567, 5.524, 0.0], [-9.567, 5.524, 0.0], [0.0, 0.0, 51.658]], "sites_fractional": [["Ga", 0.0016, 0.5004, 0.5418], ["Ga", 0.1701, 0.8346, 0.5424], ["Ga", 0.9972, 0.0023, 0.5426], ["Ga", 0.1693, 0.3344, 0.5408], ["Ga", 0.3347, 0.6671, 0.5411], ["Ga", 0.3372, 0.1685, 0.5428], ["Ga", 0.5016, 0.5012, 0.5418], ["Ga", 0.6715, 0.834, 0.5462], ["Ga", 0.5041, 0.0026, 0.5424], ["Ga", 0.6702, 0.333, 0.5437], ["Ga", 0.834, 0.6659, 0.5433], ["Ga", 0.8305, 0.1642, 0.5422], ["N", 0.1676, 0.6665, 0.5299], ["N", 0.3368, 0.0029, 0.5305], ["N", 0.169, 0.1664, 0.5309], ["N", 0.3352, 0.5001, 0.5293], ["N", 0.5042, 0.8343, 0.5319], ["N", 0.5033, 0.3349, 0.531], ["N", 0.6672, 0.6679, 0.5311], ["N", 0.8319, 0.9994, 0.5299], ["N", 0.6681, 0.168, 0.5296], ["N", 0.8349, 0.4997, 0.5303], ["N", 0.0017, 0.8363, 0.5317], ["N", 0.0005, 0.3316, 0.5307], ["Ga", 0.1666, 0.6666, 0.4923], ["Ga", 0.3341, 0.0005, 0.4927], ["Ga", 0.1669, 0.166, 0.4927], ["Ga", 0.3339, 0.5001, 0.4919], ["Ga", 0.5019, 0.8341, 0.4933], ["Ga", 0.5009, 0.3335, 0.4929], ["Ga", 0.6671, 0.6678, 0.4932], ["Ga", 0.8325, 0.9994, 0.4927], ["Ga", 0.6669, 0.1672, 0.4924], ["Ga", 0.833, 0.4997, 0.4928], ["Ga", 1.0, 0.8336, 0.4932], ["Ga", 0.9994, 0.3328, 0.4926], ["N", 0.0, 0.5, 0.4805], ["N", 0.1667, 0.8333, 0.4805], ["N", 0.0, 0.0, 0.4805], ["N", 0.1667, 0.3333, 0.4805], ["N", 0.3333, 0.6667, 0.4805], ["N", 0.3333, 0.1667, 0.4805], ["N", 0.5, 0.5, 0.4805], ["N", 0.6667, 0.8333, 0.4805], ["N", 0.5, 0.0, 0.4805], ["N", 0.6667, 0.3333, 0.4805], ["N", 0.8333, 0.6667, 0.4805], ["N", 0.8333, 0.1667, 0.4805], ["Ga", 0.0, 0.5, 0.4426], ["Ga", 0.1667, 0.8333, 0.4426], ["Ga", 0.0, 0.0, 0.4426], ["Ga", 0.1667, 0.3333, 0.4426], ["Ga", 0.3333, 0.6667, 0.4426], ["Ga", 0.3333, 0.1667, 0.4426], ["Ga", 0.5, 0.5, 0.4426], ["Ga", 0.6667, 0.8333, 0.4426], ["Ga", 0.5, 0.0, 0.4426], ["Ga", 0.6667, 0.3333, 0.4426], ["Ga", 0.8333, 0.6667, 0.4426], ["Ga", 0.8333, 0.1667, 0.4426], ["N", 0.1667, 0.6667, 0.4302], ["N", 0.3333, 1.0, 0.4302], ["N", 0.1667, 0.1667, 0.4302], ["N", 0.3333, 0.5, 0.4302], ["N", 0.5, 0.8333, 0.4302], ["N", 0.5, 0.3333, 0.4302], ["N", 0.6667, 0.6667, 0.4302], ["N", 0.8333, 1.0, 0.4302], ["N", 0.6667, 0.1667, 0.4302], ["N", 0.8333, 0.5, 0.4302], ["N", 0.0, 0.8333, 0.4302], ["N", 1.0, 0.3333, 0.4302], ["Ga", 0.1667, 0.6667, 0.3923], ["Ga", 0.3333, 1.0, 0.3923], ["Ga", 0.1667, 0.1667, 0.3923], ["Ga", 0.3333, 0.5, 0.3923], ["Ga", 0.5, 0.8333, 0.3923], ["Ga", 0.5, 0.3333, 0.3923], ["Ga", 0.6667, 0.6667, 0.3923], ["Ga", 0.8333, 1.0, 0.3923], ["Ga", 0.6667, 0.1667, 0.3923], ["Ga", 0.8333, 0.5, 0.3923], ["Ga", 0.0, 0.8333, 0.3923], ["Ga", 1.0, 0.3333, 0.3923], ["N", 0.0, 0.5, 0.3799], ["N", 0.1667, 0.8333, 0.3799], ["N", 0.0, 0.0, 0.3799], ["N", 0.1667, 0.3333, 0.3799], ["N", 0.3333, 0.6667, 0.3799], ["N", 0.3333, 0.1667, 0.3799], ["N", 0.5, 0.5, 0.3799], ["N", 0.6667, 0.8333, 0.3799], ["N", 0.5, 0.0, 0.3799], ["N", 0.6667, 0.3333, 0.3799], ["N", 0.8333, 0.6667, 0.3799], ["N", 0.8333, 0.1667, 0.3799], ["Ga", 0.0, 0.5, 0.342], ["Ga", 0.1667, 0.8333, 0.342], ["Ga", 0.0, 0.0, 0.342], ["Ga", 0.1667, 0.3333, 0.342], ["Ga", 0.3333, 0.6667, 0.342], ["Ga", 0.3333, 0.1667, 0.342], ["Ga", 0.5, 0.5, 0.342], ["Ga", 0.6667, 0.8333, 0.342], ["Ga", 0.5, 0.0, 0.342], ["Ga", 0.6667, 0.3333, 0.342], ["Ga", 0.8333, 0.6667, 0.342], ["Ga", 0.8333, 0.1667, 0.342], ["N", 0.1667, 0.6667, 0.3296], ["N", 0.3333, 1.0, 0.3296], ["N", 0.1667, 0.1667, 0.3296], ["N", 0.3333, 0.5, 0.3296], ["N", 0.5, 0.8333, 0.3296], ["N", 0.5, 0.3333, 0.3296], ["N", 0.6667, 0.6667, 0.3296], ["N", 0.8333, 1.0, 0.3296], ["N", 0.6667, 0.1667, 0.3296], ["N", 0.8333, 0.5, 0.3296], ["N", 0.0, 0.8333, 0.3296], ["N", 1.0, 0.3333, 0.3296], ["H", 0.3333, 1.0, 0.3099], ["H", 0.1667, 0.1667, 0.3099], ["H", 0.3333, 0.5, 0.3099], ["H", 0.5, 0.8333, 0.3099], ["H", 0.6667, 0.6667, 0.3099], ["H", 0.6667, 0.1667, 0.3099], ["H", 0.8333, 0.5, 0.3099], ["H", 0.0, 0.8333, 0.3099], ["H", 1.0, 0.3333, 0.3099], ["Ga", 0.9965, 0.5023, 0.0001], ["Ga", 0.1674, 0.8325, 0.9998], ["Ga", 0.9912, 0.9964, 0.9976], ["Ga", 0.1626, 0.3332, 0.9989], ["Ga", 0.3354, 0.6701, 0.0], ["Ga", 0.3313, 0.1646, 0.9996], ["Ga", 0.5015, 0.5011, 0.0004], ["Ga", 0.6648, 0.8354, 0.0016], ["Ga", 0.5018, 0.0032, 0.0013], ["Ga", 0.6653, 0.3337, 0.0015], ["Ga", 0.8319, 0.6677, 0.9985], ["Ga", 0.8289, 0.1678, 0.002], ["N", 0.1675, 0.6675, 0.0124], ["N", 0.3327, 0.0001, 0.0122], ["N", 0.162, 0.1646, 0.0113], ["N", 0.3327, 0.5004, 0.0116], ["N", 0.4971, 0.8352, 0.0131], ["N", 0.497, 0.3322, 0.0122], ["N", 0.6667, 0.6664, 0.0125], ["N", 0.8327, 0.0025, 0.0129], ["N", 0.6648, 0.1684, 0.0139], ["N", 0.8307, 0.5021, 0.0123], ["N", 0.9993, 0.8335, 0.0112], ["N", 0.9982, 0.3353, 0.0123], ["Ga", 0.1671, 0.667, 0.0502], ["Ga", 0.3331, 0.0001, 0.0502], ["Ga", 0.1655, 0.1661, 0.0495], ["Ga", 0.333, 0.4998, 0.0499], ["Ga", 0.4994, 0.8334, 0.0507], ["Ga", 0.4992, 0.3329, 0.0503], ["Ga", 0.6672, 0.6663, 0.0503], ["Ga", 0.8342, 0.0004, 0.0505], ["Ga", 0.6665, 0.1668, 0.0512], ["Ga", 0.8334, 0.5009, 0.0502], ["Ga", 0.9998, 0.8336, 0.0495], ["Ga", 0.0005, 0.334, 0.0502], ["N", 0.0, 0.5, 0.0627], ["N", 0.1667, 0.8333, 0.0627], ["N", 0.0, 0.0, 0.0627], ["N", 0.1667, 0.3333, 0.0627], ["N", 0.3333, 0.6667, 0.0627], ["N", 0.3333, 0.1667, 0.0627], ["N", 0.5, 0.5, 0.0627], ["N", 0.6667, 0.8333, 0.0627], ["N", 0.5, 0.0, 0.0627], ["N", 0.6667, 0.3333, 0.0627], ["N", 0.8333, 0.6667, 0.0627], ["N", 0.8333, 0.1667, 0.0627], ["Ga", 0.0, 0.5, 0.1006], ["Ga", 0.1667, 0.8333, 0.1006], ["Ga", 0.0, 0.0, 0.1006], ["Ga", 0.1667, 0.3333, 0.1006], ["Ga", 0.3333, 0.6667, 0.1006], ["Ga", 0.3333, 0.1667, 0.1006], ["Ga", 0.5, 0.5, 0.1006], ["Ga", 0.6667, 0.8333, 0.1006], ["Ga", 0.5, 0.0, 0.1006], ["Ga", 0.6667, 0.3333, 0.1006], ["Ga", 0.8333, 0.6667, 0.1006], ["Ga", 0.8333, 0.1667, 0.1006], ["N", 0.1667, 0.6667, 0.1129], ["N", 0.3333, 1.0, 0.1129], ["N", 0.1667, 0.1667, 0.1129], ["N", 0.3333, 0.5, 0.1129], ["N", 0.5, 0.8333, 0.1129], ["N", 0.5, 0.3333, 0.1129], ["N", 0.6667, 0.6667, 0.1129], ["N", 0.8333, 1.0, 0.1129], ["N", 0.6667, 0.1667, 0.1129], ["N", 0.8333, 0.5, 0.1129], ["N", 0.0, 0.8333, 0.1129], ["N", 1.0, 0.3333, 0.1129], ["Ga", 0.1667, 0.6667, 0.1508], ["Ga", 0.3333, 1.0, 0.1508], ["Ga", 0.1667, 0.1667, 0.1508], ["Ga", 0.3333, 0.5, 0.1508], ["Ga", 0.5, 0.8333, 0.1508], ["Ga", 0.5, 0.3333, 0.1508], ["Ga", 0.6667, 0.6667, 0.1508], ["Ga", 0.8333, 1.0, 0.1508], ["Ga", 0.6667, 0.1667, 0.1508], ["Ga", 0.8333, 0.5, 0.1508], ["Ga", 0.0, 0.8333, 0.1508], ["Ga", 1.0, 0.3333, 0.1508], ["N", 0.0, 0.5, 0.1632], ["N", 0.1667, 0.8333, 0.1632], ["N", 0.0, 0.0, 0.1632], ["N", 0.1667, 0.3333, 0.1632], ["N", 0.3333, 0.6667, 0.1632], ["N", 0.3333, 0.1667, 0.1632], ["N", 0.5, 0.5, 0.1632], ["N", 0.6667, 0.8333, 0.1632], ["N", 0.5, 0.0, 0.1632], ["N", 0.6667, 0.3333, 0.1632], ["N", 0.8333, 0.6667, 0.1632], ["N", 0.8333, 0.1667, 0.1632], ["Ga", 0.0, 0.5, 0.2011], ["Ga", 0.1667, 0.8333, 0.2011], ["Ga", 0.0, 0.0, 0.2011], ["Ga", 0.1667, 0.3333, 0.2011], ["Ga", 0.3333, 0.6667, 0.2011], ["Ga", 0.3333, 0.1667, 0.2011], ["Ga", 0.5, 0.5, 0.2011], ["Ga", 0.6667, 0.8333, 0.2011], ["Ga", 0.5, 0.0, 0.2011], ["Ga", 0.6667, 0.3333, 0.2011], ["Ga", 0.8333, 0.6667, 0.2011], ["Ga", 0.8333, 0.1667, 0.2011], ["N", 0.1667, 0.6667, 0.2135], ["N", 0.3333, 1.0, 0.2135], ["N", 0.1667, 0.1667, 0.2135], ["N", 0.3333, 0.5, 0.2135], ["N", 0.5, 0.8333, 0.2135], ["N", 0.5, 0.3333, 0.2135], ["N", 0.6667, 0.6667, 0.2135], ["N", 0.8333, 1.0, 0.2135], ["N", 0.6667, 0.1667, 0.2135], ["N", 0.8333, 0.5, 0.2135], ["N", 0.0, 0.8333, 0.2135], ["N", 1.0, 0.3333, 0.2135], ["H", 0.3333, 1.0, 0.2332], ["H", 0.1667, 0.1667, 0.2332], ["H", 0.3333, 0.5, 0.2332], ["H", 0.5, 0.8333, 0.2332], ["H", 0.6667, 0.6667, 0.2332], ["H", 0.6667, 0.1667, 0.2332], ["H", 0.8333, 0.5, 0.2332], ["H", 0.0, 0.8333, 0.2332], ["H", 1.0, 0.3333, 0.2332], ["Zn", 0.6506, 0.9963, 0.6426], ["Zn", 0.5106, 0.1668, 0.6424], ["O", 0.5251, 0.0308, 0.965], ["O", 0.2444, 0.9697, 0.8599], ["O", 0.1283, 0.8552, 0.7288], ["O", 0.7864, 0.6769, 0.8659], ["Zn", 0.5376, 0.8299, 0.9103], ["O", 0.191, 0.6515, 0.7284], ["O", 0.028, 0.0659, 0.7328], ["Si", 0.7126, 0.6286, 0.774], ["O", 0.1866, 0.029, 0.6776], ["N", 0.0358, 0.6723, 0.9091], ["O", 0.918, 0.1446, 0.7723], ["O", 0.829, 0.6628, 0.962], ["Zn", 0.3138, 0.8594, 0.8447], ["O", 0.6374, 0.9458, 0.6788], ["Zn", 0.3208, 0.3266, 0.9551], ["Zn", 0.1597, 0.6268, 0.6893], ["N", 0.593, 0.2311, 0.8678], ["O", 0.5154, 0.3476, 0.6332], ["Zn", 0.1012, 0.1154, 0.6973], ["Zn", 0.7985, 0.833, 0.9452], ["O", 0.2493, 0.8058, 0.7706], ["Zn", 0.8739, 0.627, 0.8924], ["N", 0.9736, 0.9892, 0.9594], ["O", 0.6528, 0.8303, 0.9671], ["O", 0.6498, 0.2427, 0.808], ["O", 0.8338, 0.3041, 0.6775], ["Zn", 0.3377, 0.8339, 0.6428], ["Zn", 0.6697, 0.1043, 0.7436], ["Zn", 0.8361, 0.3188, 0.6412], ["N", 0.7129, 0.8545, 0.5818], ["O", 0.3055, 0.4628, 0.766], ["Si", 0.6665, 0.1662, 0.5922], ["Zn", 0.6192, 0.6199, 0.89], ["O", 0.9808, 0.1363, 0.671], ["Zn", 0.4184, 0.1648, 0.8567], ["Si", 0.424, 0.5514, 0.7872], ["O", 0.3232, 0.1606, 0.9631], ["O", 0.5237, 0.0345, 0.5784], ["Zn", 0.0203, 0.4818, 0.7394], ["Zn", 0.2052, 0.7253, 0.8937], ["O", 0.3972, 0.9428, 0.7294], ["Zn", 0.3247, 0.4274, 0.6849], ["O", 0.6776, 0.4714, 0.6744], ["O", 0.5779, 0.0155, 0.7768], ["Si", 0.9381, 0.1396, 0.7414], ["O", 0.342, 0.6773, 0.9628], ["O", 0.443, 0.4504, 0.8076], ["O", 0.3214, 0.6296, 0.5768], ["Zn", 0.3422, 0.9993, 0.5936], ["N", 0.6381, 0.255, 0.7322], ["Zn", 0.7319, 0.3048, 0.8447], ["O", 0.0088, 0.4976, 0.5781], ["Zn", 0.1397, 0.8483, 0.6889], ["Zn", 0.9877, 0.3268, 0.5935], ["Zn", 0.3865, 0.2661, 0.8009], ["O", 0.5062, 0.1448, 0.6802], ["Zn", 0.5156, 0.3404, 0.5955], ["O", 0.3335, 0.0033, 0.6301], ["Zn", 0.6449, 0.3006, 0.901], ["Zn", 0.4205, 0.8238, 0.7879], ["O", 0.8831, 0.5134, 0.6296], ["O", 0.9912, 0.0507, 0.578], ["N", 0.0073, 0.3069, 0.6295], ["Zn", 0.4515, 0.1371, 0.7446], ["Zn", 0.1478, 0.9969, 0.954], ["N", 0.2901, 0.2794, 0.7076], ["O", 0.4269, 0.966, 0.816], ["Si", 0.0101, 0.6605, 0.6415], ["O", 0.1284, 0.1386, 0.6296], ["Zn", 0.633, 0.5756, 0.8324], ["Zn", 0.8132, 0.4485, 0.8001], ["O", 0.1768, 0.4676, 0.6787], ["O", 0.5158, 0.5916, 0.8572], ["O", 0.157, 0.6552, 0.6307], ["Zn", 0.0714, 0.5546, 0.8447], ["Zn", 0.5033, 0.6703, 0.6377], ["Si", 0.754, 0.4194, 0.7435], ["O", 0.8261, 0.6445, 0.5781], ["Zn", 0.357, 0.8622, 0.948], ["Zn", 0.4843, 0.9595, 0.6931], ["O", 0.8561, 0.0262, 0.6234], ["O", 0.9078, 0.4321, 0.8311], ["Zn", 0.3689, 0.1792, 0.6922], ["Zn", 0.1663, 0.4791, 0.6406], ["Zn", 0.7461, 0.7223, 0.6001], ["Zn", 0.1756, 0.1718, 0.5941], ["N", 0.6387, 0.7439, 0.9179], ["N", 0.8126, 0.1533, 0.5799], ["Si", 0.6674, 0.1744, 0.9537], ["Zn", 0.8437, 0.6275, 0.6916], ["O", 0.6656, 0.3151, 0.9653], ["Zn", 0.0018, 0.6701, 0.9449], ["Si", 0.3324, 0.4988, 0.589], ["Zn", 0.8594, 0.8603, 0.8543], ["Si", 0.9963, 0.1559, 0.6395], ["O", 0.0161, 0.3016, 0.7292], ["Zn", 0.833, 0.4926, 0.5938], ["O", 0.3071, 0.8199, 0.6796], ["N", 0.1559, 0.3361, 0.9606], ["O", 0.8547, 0.7755, 0.7666], ["Zn", 0.1717, 0.6677, 0.593], ["Zn", 0.238, 0.9521, 0.7891], ["Zn", 0.8451, 0.0071, 0.7956], ["O", 0.19, 0.352, 0.5783], ["Zn", 0.6855, 0.307, 0.6939], ["O", 0.7972, 0.8728, 0.8191], ["Zn", 0.9812, 0.1657, 0.9544], ["O", 0.1824, 0.8447, 0.963], ["Zn", 0.7552, 0.9039, 0.6969], ["O", 0.1009, 0.9129, 0.8149], ["O", 0.84, 0.7978, 0.7033], ["Zn", 0.5127, 0.6668, 0.9495], ["N", 0.0161, 0.6643, 0.6743], ["O", 0.7841, 0.0441, 0.7279], ["N", 0.6656, 0.1613, 0.6249], ["O", 0.8658, 0.4253, 0.7655], ["O", 0.2055, 0.8345, 0.5767], ["N", 0.6712, 0.3179, 0.5807], ["O", 0.5027, 0.4902, 0.9632], ["O", 0.4791, 0.5317, 0.6642], ["N", 0.4012, 0.1304, 0.7804], ["Zn", 0.9506, 0.8566, 0.7344], ["Si", 0.2413, 0.8115, 0.7387], ["Zn", 0.2881, 0.3592, 0.7383], ["O", 0.808, 0.1724, 0.9655], ["O", 0.6712, 0.1802, 0.9232], ["O", 0.3907, 0.6575, 0.8043], ["O", 0.3371, 0.1718, 0.5797], ["Zn", 0.1608, 0.5074, 0.9545], ["N", 0.7548, 0.5893, 0.8042], ["Si", 0.8357, 0.0134, 0.5911], ["O", 0.68, 0.4871, 0.91], ["O", 0.0155, 0.7956, 0.6284], ["O", 0.2845, 0.1728, 0.8324], ["Si", 0.1561, 0.019, 0.8412], ["Zn", 0.6738, 0.4888, 0.9472], ["O", 0.5777, 0.6523, 0.7736], ["Si", 0.5914, 0.4913, 0.6511], ["O", 0.3806, 0.8422, 0.9117], ["O", 0.3299, 0.5076, 0.6197], ["Zn", 0.9893, 0.3049, 0.6901], ["Zn", 0.1486, 0.9773, 0.6407], ["O", 0.6633, 0.6266, 0.6313], ["O", 0.4681, 0.4871, 0.5786], ["Zn", 0.9071, 0.7848, 0.8062], ["Si", 0.5258, 0.1, 0.7964], ["O", 0.6714, 0.4984, 0.7541], ["O", 0.8609, 0.5078, 0.7202], ["O", 0.0306, 0.0225, 0.8552], ["N", 0.2455, 0.6758, 0.8574], ["O", 0.0071, 0.5234, 0.9649], ["Zn", 0.3813, 0.6287, 0.8456], ["O", 0.4932, 0.8261, 0.6295]]}, "structure_after_r2scan": {"lattice_angstrom": [[9.567, 5.524, 0.0], [-9.567, 5.524, 0.0], [0.0, 0.0, 51.658]], "sites_fractional": [["Ga", 0.0006, 0.4994, 0.5424], ["Ga", 0.1688, 0.8334, 0.5429], ["Ga", 0.9961, 0.0018, 0.543], ["Ga", 0.1684, 0.3338, 0.5414], ["Ga", 0.3339, 0.6663, 0.5416], ["Ga", 0.3358, 0.1675, 0.5434], ["Ga", 0.5006, 0.5005, 0.5423], ["Ga", 0.6711, 0.8332, 0.5464], ["Ga", 0.5028, 0.0016, 0.5428], ["Ga", 0.6692, 0.3319, 0.5443], ["Ga", 0.8322, 0.6643, 0.5439], ["Ga", 0.8291, 0.163, 0.5427], ["N", 0.1669, 0.6657, 0.5301], ["N", 0.3358, 0.0021, 0.5307], ["N", 0.168, 0.1661, 0.5311], ["N", 0.3343, 0.4994, 0.5296], ["N", 0.5031, 0.8337, 0.532], ["N", 0.5022, 0.3342, 0.5313], ["N", 0.6661, 0.6668, 0.5312], ["N", 0.8315, 0.9993, 0.53], ["N", 0.667, 0.1671, 0.5298], ["N", 0.8341, 0.4988, 0.5306], ["N", 0.0003, 0.8353, 0.532], ["N", 0.9996, 0.3307, 0.531], ["Ga", 0.1665, 0.6665, 0.4926], ["Ga", 0.334, 0.0005, 0.493], ["Ga", 0.1669, 0.1661, 0.4929], ["Ga", 0.3338, 0.5001, 0.4922], ["Ga", 0.5018, 0.8341, 0.4936], ["Ga", 0.5008, 0.3335, 0.4932], ["Ga", 0.6669, 0.6676, 0.4934], ["Ga", 0.8325, 0.9996, 0.4929], ["Ga", 0.6668, 0.1672, 0.4927], ["Ga", 0.8329, 0.4997, 0.4931], ["Ga", 0.9997, 0.8335, 0.4935], ["Ga", 0.9993, 0.3327, 0.4929], ["N", 0.0, 0.5, 0.4805], ["N", 0.1667, 0.8333, 0.4805], ["N", 0.0, 0.0, 0.4805], ["N", 0.1667, 0.3333, 0.4805], ["N", 0.3333, 0.6667, 0.4805], ["N", 0.3333, 0.1667, 0.4805], ["N", 0.5, 0.5, 0.4805], ["N", 0.6667, 0.8333, 0.4805], ["N", 0.5, 0.0, 0.4805], ["N", 0.6667, 0.3333, 0.4805], ["N", 0.8333, 0.6667, 0.4805], ["N", 0.8333, 0.1667, 0.4805], ["Ga", 0.0, 0.5, 0.4426], ["Ga", 0.1667, 0.8333, 0.4426], ["Ga", 0.0, 0.0, 0.4426], ["Ga", 0.1667, 0.3333, 0.4426], ["Ga", 0.3333, 0.6667, 0.4426], ["Ga", 0.3333, 0.1667, 0.4426], ["Ga", 0.5, 0.5, 0.4426], ["Ga", 0.6667, 0.8333, 0.4426], ["Ga", 0.5, 0.0, 0.4426], ["Ga", 0.6667, 0.3333, 0.4426], ["Ga", 0.8333, 0.6667, 0.4426], ["Ga", 0.8333, 0.1667, 0.4426], ["N", 0.1667, 0.6667, 0.4302], ["N", 0.3333, 1.0, 0.4302], ["N", 0.1667, 0.1667, 0.4302], ["N", 0.3333, 0.5, 0.4302], ["N", 0.5, 0.8333, 0.4302], ["N", 0.5, 0.3333, 0.4302], ["N", 0.6667, 0.6667, 0.4302], ["N", 0.8333, 1.0, 0.4302], ["N", 0.6667, 0.1667, 0.4302], ["N", 0.8333, 0.5, 0.4302], ["N", 0.0, 0.8333, 0.4302], ["N", 1.0, 0.3333, 0.4302], ["Ga", 0.1667, 0.6667, 0.3923], ["Ga", 0.3333, 1.0, 0.3923], ["Ga", 0.1667, 0.1667, 0.3923], ["Ga", 0.3333, 0.5, 0.3923], ["Ga", 0.5, 0.8333, 0.3923], ["Ga", 0.5, 0.3333, 0.3923], ["Ga", 0.6667, 0.6667, 0.3923], ["Ga", 0.8333, 1.0, 0.3923], ["Ga", 0.6667, 0.1667, 0.3923], ["Ga", 0.8333, 0.5, 0.3923], ["Ga", 0.0, 0.8333, 0.3923], ["Ga", 1.0, 0.3333, 0.3923], ["N", 0.0, 0.5, 0.3799], ["N", 0.1667, 0.8333, 0.3799], ["N", 0.0, 0.0, 0.3799], ["N", 0.1667, 0.3333, 0.3799], ["N", 0.3333, 0.6667, 0.3799], ["N", 0.3333, 0.1667, 0.3799], ["N", 0.5, 0.5, 0.3799], ["N", 0.6667, 0.8333, 0.3799], ["N", 0.5, 0.0, 0.3799], ["N", 0.6667, 0.3333, 0.3799], ["N", 0.8333, 0.6667, 0.3799], ["N", 0.8333, 0.1667, 0.3799], ["Ga", 0.0, 0.5, 0.342], ["Ga", 0.1667, 0.8333, 0.342], ["Ga", 0.0, 0.0, 0.342], ["Ga", 0.1667, 0.3333, 0.342], ["Ga", 0.3333, 0.6667, 0.342], ["Ga", 0.3333, 0.1667, 0.342], ["Ga", 0.5, 0.5, 0.342], ["Ga", 0.6667, 0.8333, 0.342], ["Ga", 0.5, 0.0, 0.342], ["Ga", 0.6667, 0.3333, 0.342], ["Ga", 0.8333, 0.6667, 0.342], ["Ga", 0.8333, 0.1667, 0.342], ["N", 0.1667, 0.6667, 0.3296], ["N", 0.3333, 1.0, 0.3296], ["N", 0.1667, 0.1667, 0.3296], ["N", 0.3333, 0.5, 0.3296], ["N", 0.5, 0.8333, 0.3296], ["N", 0.5, 0.3333, 0.3296], ["N", 0.6667, 0.6667, 0.3296], ["N", 0.8333, 1.0, 0.3296], ["N", 0.6667, 0.1667, 0.3296], ["N", 0.8333, 0.5, 0.3296], ["N", 0.0, 0.8333, 0.3296], ["N", 1.0, 0.3333, 0.3296], ["H", 0.3333, 1.0, 0.3099], ["H", 0.1667, 0.1667, 0.3099], ["H", 0.3333, 0.5, 0.3099], ["H", 0.5, 0.8333, 0.3099], ["H", 0.6667, 0.6667, 0.3099], ["H", 0.6667, 0.1667, 0.3099], ["H", 0.8333, 0.5, 0.3099], ["H", 0.0, 0.8333, 0.3099], ["H", 1.0, 0.3333, 0.3099], ["Ga", 0.9973, 0.5013, 0.0003], ["Ga", 0.1682, 0.8318, 0.9995], ["Ga", 0.9924, 0.996, 0.9975], ["Ga", 0.1635, 0.3331, 0.9987], ["Ga", 0.3359, 0.6692, 0.9997], ["Ga", 0.332, 0.1644, 0.9995], ["Ga", 0.5026, 0.5008, 0.0003], ["Ga", 0.6657, 0.8349, 0.0015], ["Ga", 0.5024, 0.0026, 0.0012], ["Ga", 0.6661, 0.3327, 0.0014], ["Ga", 0.8328, 0.6668, 0.9985], ["Ga", 0.8298, 0.1672, 0.002], ["N", 0.1686, 0.6674, 0.0124], ["N", 0.3334, 0.9999, 0.0122], ["N", 0.1629, 0.1645, 0.0114], ["N", 0.3337, 0.5001, 0.0116], ["N", 0.4977, 0.8347, 0.0131], ["N", 0.498, 0.3319, 0.0122], ["N", 0.6677, 0.666, 0.0126], ["N", 0.8337, 0.0021, 0.0129], ["N", 0.6655, 0.1677, 0.014], ["N", 0.8312, 0.5011, 0.0125], ["N", 0.0003, 0.8332, 0.0112], ["N", 0.999, 0.3345, 0.0124], ["Ga", 0.1673, 0.6672, 0.0501], ["Ga", 0.3331, 0.0, 0.0501], ["Ga", 0.1655, 0.1661, 0.0494], ["Ga", 0.3331, 0.4999, 0.0498], ["Ga", 0.4993, 0.8333, 0.0505], ["Ga", 0.4993, 0.3329, 0.0502], ["Ga", 0.6672, 0.6662, 0.0502], ["Ga", 0.8343, 0.0004, 0.0504], ["Ga", 0.6665, 0.1667, 0.0511], ["Ga", 0.8334, 0.5009, 0.0502], ["Ga", 0.9999, 0.8336, 0.0494], ["Ga", 0.0006, 0.3339, 0.0502], ["N", 0.0, 0.5, 0.0627], ["N", 0.1667, 0.8333, 0.0627], ["N", 0.0, 0.0, 0.0627], ["N", 0.1667, 0.3333, 0.0627], ["N", 0.3333, 0.6667, 0.0627], ["N", 0.3333, 0.1667, 0.0627], ["N", 0.5, 0.5, 0.0627], ["N", 0.6667, 0.8333, 0.0627], ["N", 0.5, 0.0, 0.0627], ["N", 0.6667, 0.3333, 0.0627], ["N", 0.8333, 0.6667, 0.0627], ["N", 0.8333, 0.1667, 0.0627], ["Ga", 0.0, 0.5, 0.1006], ["Ga", 0.1667, 0.8333, 0.1006], ["Ga", 0.0, 0.0, 0.1006], ["Ga", 0.1667, 0.3333, 0.1006], ["Ga", 0.3333, 0.6667, 0.1006], ["Ga", 0.3333, 0.1667, 0.1006], ["Ga", 0.5, 0.5, 0.1006], ["Ga", 0.6667, 0.8333, 0.1006], ["Ga", 0.5, 0.0, 0.1006], ["Ga", 0.6667, 0.3333, 0.1006], ["Ga", 0.8333, 0.6667, 0.1006], ["Ga", 0.8333, 0.1667, 0.1006], ["N", 0.1667, 0.6667, 0.1129], ["N", 0.3333, 1.0, 0.1129], ["N", 0.1667, 0.1667, 0.1129], ["N", 0.3333, 0.5, 0.1129], ["N", 0.5, 0.8333, 0.1129], ["N", 0.5, 0.3333, 0.1129], ["N", 0.6667, 0.6667, 0.1129], ["N", 0.8333, 1.0, 0.1129], ["N", 0.6667, 0.1667, 0.1129], ["N", 0.8333, 0.5, 0.1129], ["N", 0.0, 0.8333, 0.1129], ["N", 1.0, 0.3333, 0.1129], ["Ga", 0.1667, 0.6667, 0.1508], ["Ga", 0.3333, 1.0, 0.1508], ["Ga", 0.1667, 0.1667, 0.1508], ["Ga", 0.3333, 0.5, 0.1508], ["Ga", 0.5, 0.8333, 0.1508], ["Ga", 0.5, 0.3333, 0.1508], ["Ga", 0.6667, 0.6667, 0.1508], ["Ga", 0.8333, 1.0, 0.1508], ["Ga", 0.6667, 0.1667, 0.1508], ["Ga", 0.8333, 0.5, 0.1508], ["Ga", 0.0, 0.8333, 0.1508], ["Ga", 1.0, 0.3333, 0.1508], ["N", 0.0, 0.5, 0.1632], ["N", 0.1667, 0.8333, 0.1632], ["N", 0.0, 0.0, 0.1632], ["N", 0.1667, 0.3333, 0.1632], ["N", 0.3333, 0.6667, 0.1632], ["N", 0.3333, 0.1667, 0.1632], ["N", 0.5, 0.5, 0.1632], ["N", 0.6667, 0.8333, 0.1632], ["N", 0.5, 0.0, 0.1632], ["N", 0.6667, 0.3333, 0.1632], ["N", 0.8333, 0.6667, 0.1632], ["N", 0.8333, 0.1667, 0.1632], ["Ga", 0.0, 0.5, 0.2011], ["Ga", 0.1667, 0.8333, 0.2011], ["Ga", 0.0, 0.0, 0.2011], ["Ga", 0.1667, 0.3333, 0.2011], ["Ga", 0.3333, 0.6667, 0.2011], ["Ga", 0.3333, 0.1667, 0.2011], ["Ga", 0.5, 0.5, 0.2011], ["Ga", 0.6667, 0.8333, 0.2011], ["Ga", 0.5, 0.0, 0.2011], ["Ga", 0.6667, 0.3333, 0.2011], ["Ga", 0.8333, 0.6667, 0.2011], ["Ga", 0.8333, 0.1667, 0.2011], ["N", 0.1667, 0.6667, 0.2135], ["N", 0.3333, 1.0, 0.2135], ["N", 0.1667, 0.1667, 0.2135], ["N", 0.3333, 0.5, 0.2135], ["N", 0.5, 0.8333, 0.2135], ["N", 0.5, 0.3333, 0.2135], ["N", 0.6667, 0.6667, 0.2135], ["N", 0.8333, 1.0, 0.2135], ["N", 0.6667, 0.1667, 0.2135], ["N", 0.8333, 0.5, 0.2135], ["N", 0.0, 0.8333, 0.2135], ["N", 1.0, 0.3333, 0.2135], ["H", 0.3333, 1.0, 0.2332], ["H", 0.1667, 0.1667, 0.2332], ["H", 0.3333, 0.5, 0.2332], ["H", 0.5, 0.8333, 0.2332], ["H", 0.6667, 0.6667, 0.2332], ["H", 0.6667, 0.1667, 0.2332], ["H", 0.8333, 0.5, 0.2332], ["H", 0.0, 0.8333, 0.2332], ["H", 1.0, 0.3333, 0.2332], ["Zn", 0.6471, 0.9927, 0.6438], ["Zn", 0.5062, 0.1623, 0.6431], ["O", 0.5265, 0.0294, 0.9651], ["O", 0.2455, 0.9658, 0.8615], ["O", 0.1286, 0.8514, 0.73], ["O", 0.7948, 0.6748, 0.8667], ["Zn", 0.5418, 0.8284, 0.9101], ["O", 0.1887, 0.6455, 0.7296], ["O", 0.0252, 0.0588, 0.7338], ["Si", 0.7128, 0.621, 0.7752], ["O", 0.1836, 0.0238, 0.6786], ["N", 0.0367, 0.6458, 0.9098], ["O", 0.9201, 0.1394, 0.7735], ["O", 0.8301, 0.6599, 0.9622], ["Zn", 0.3188, 0.8587, 0.8466], ["O", 0.6357, 0.9399, 0.6798], ["Zn", 0.3226, 0.3275, 0.9548], ["Zn", 0.1568, 0.6203, 0.6904], ["N", 0.5915, 0.2087, 0.8685], ["O", 0.5101, 0.3428, 0.6338], ["Zn", 0.097, 0.1094, 0.6982], ["Zn", 0.8001, 0.8354, 0.9445], ["O", 0.2465, 0.7992, 0.7719], ["Zn", 0.8867, 0.625, 0.8913], ["N", 0.9755, 0.9885, 0.9594], ["O", 0.6549, 0.8289, 0.9673], ["O", 0.6477, 0.2369, 0.8094], ["O", 0.8302, 0.2981, 0.6783], ["Zn", 0.3335, 0.8304, 0.6438], ["Zn", 0.6621, 0.0938, 0.744], ["Zn", 0.8331, 0.3142, 0.642], ["N", 0.7125, 0.852, 0.5819], ["O", 0.304, 0.4568, 0.7674], ["Si", 0.6632, 0.1627, 0.5928], ["Zn", 0.628, 0.6165, 0.8906], ["O", 0.9766, 0.1291, 0.6715], ["Zn", 0.4256, 0.17, 0.8554], ["Si", 0.4243, 0.5462, 0.7883], ["O", 0.3226, 0.1603, 0.9632], ["O", 0.5204, 0.0319, 0.5787], ["Zn", 0.0178, 0.4762, 0.7403], ["Zn", 0.209, 0.7144, 0.8937], ["O", 0.3971, 0.9349, 0.7307], ["Zn", 0.3214, 0.4212, 0.6864], ["O", 0.6724, 0.4642, 0.6751], ["O", 0.5777, 0.0097, 0.778], ["Si", 0.9361, 0.1334, 0.7425], ["O", 0.3429, 0.6754, 0.9628], ["O", 0.4401, 0.4448, 0.8091], ["O", 0.3195, 0.6281, 0.5772], ["Zn", 0.3389, 0.9963, 0.5943], ["N", 0.6349, 0.248, 0.7329], ["Zn", 0.7363, 0.3001, 0.8464], ["O", 0.0068, 0.4954, 0.5785], ["Zn", 0.137, 0.8431, 0.69], ["Zn", 0.9842, 0.3241, 0.5943], ["Zn", 0.3858, 0.2622, 0.8012], ["O", 0.5013, 0.1366, 0.6807], ["Zn", 0.5143, 0.3386, 0.5962], ["O", 0.3286, 0.9988, 0.6307], ["Zn", 0.6458, 0.2963, 0.9006], ["Zn", 0.419, 0.8188, 0.7889], ["O", 0.8798, 0.5083, 0.6304], ["O", 0.99, 0.0501, 0.5783], ["N", 0.0048, 0.3026, 0.6302], ["Zn", 0.4473, 0.133, 0.7454], ["Zn", 0.1491, 0.9948, 0.9537], ["N", 0.2866, 0.2719, 0.7089], ["O", 0.4261, 0.9612, 0.817], ["Si", 0.0069, 0.6555, 0.6424], ["O", 0.1262, 0.1341, 0.6304], ["Zn", 0.6346, 0.5694, 0.8333], ["Zn", 0.8109, 0.4391, 0.8011], ["O", 0.1737, 0.4612, 0.6796], ["O", 0.5191, 0.5834, 0.8585], ["O", 0.1539, 0.6511, 0.6313], ["Zn", 0.077, 0.55, 0.8448], ["Zn", 0.498, 0.6658, 0.6396], ["Si", 0.7519, 0.4119, 0.7442], ["O", 0.817, 0.6374, 0.5785], ["Zn", 0.3585, 0.8605, 0.9476], ["Zn", 0.4814, 0.9516, 0.6941], ["O", 0.8543, 0.0227, 0.6237], ["O", 0.9097, 0.4279, 0.8323], ["Zn", 0.3667, 0.174, 0.6932], ["Zn", 0.1635, 0.4749, 0.6416], ["Zn", 0.7386, 0.7168, 0.601], ["Zn", 0.1738, 0.1709, 0.595], ["N", 0.6444, 0.7441, 0.9179], ["N", 0.8097, 0.1505, 0.5804], ["Si", 0.6691, 0.1723, 0.9535], ["Zn", 0.8401, 0.6193, 0.6924], ["O", 0.6663, 0.3122, 0.9655], ["Zn", 0.9981, 0.6638, 0.9447], ["Si", 0.3307, 0.4977, 0.5897], ["Zn", 0.8598, 0.8571, 0.8547], ["Si", 0.9935, 0.1511, 0.6401], ["O", 0.0131, 0.2949, 0.7301], ["Zn", 0.8307, 0.4901, 0.5948], ["O", 0.3038, 0.8135, 0.6806], ["N", 0.157, 0.336, 0.9606], ["O", 0.8549, 0.7683, 0.7678], ["Zn", 0.1685, 0.6654, 0.5939], ["Zn", 0.2373, 0.9464, 0.7906], ["Zn", 0.8438, 0.0012, 0.7965], ["O", 0.1891, 0.3511, 0.5787], ["Zn", 0.6799, 0.297, 0.6947], ["O", 0.7974, 0.8684, 0.8202], ["Zn", 0.9829, 0.165, 0.9539], ["O", 0.1838, 0.843, 0.9629], ["Zn", 0.7557, 0.8999, 0.6978], ["O", 0.1001, 0.9082, 0.8166], ["O", 0.8375, 0.7909, 0.7043], ["Zn", 0.5157, 0.666, 0.9491], ["N", 0.014, 0.6588, 0.6752], ["O", 0.7814, 0.0366, 0.7293], ["N", 0.6616, 0.1565, 0.6255], ["O", 0.8631, 0.4166, 0.7663], ["O", 0.2015, 0.8318, 0.5772], ["N", 0.6687, 0.3148, 0.5812], ["O", 0.5046, 0.4897, 0.9633], ["O", 0.4746, 0.5257, 0.6653], ["N", 0.3996, 0.1245, 0.7815], ["Zn", 0.9487, 0.8493, 0.7354], ["Si", 0.24, 0.8055, 0.7399], ["Zn", 0.2858, 0.3547, 0.7394], ["O", 0.8089, 0.1701, 0.9657], ["O", 0.6752, 0.1776, 0.9232], ["O", 0.3933, 0.6538, 0.8053], ["O", 0.3339, 0.1696, 0.5801], ["Zn", 0.1602, 0.5074, 0.9535], ["N", 0.755, 0.5824, 0.8053], ["Si", 0.8339, 0.011, 0.5915], ["O", 0.6809, 0.4807, 0.9101], ["O", 0.0108, 0.7899, 0.6292], ["O", 0.2843, 0.1686, 0.8335], ["Si", 0.1571, 0.0143, 0.8429], ["Zn", 0.6764, 0.4862, 0.9468], ["O", 0.5778, 0.6447, 0.7747], ["Si", 0.5869, 0.4859, 0.6519], ["O", 0.3844, 0.8403, 0.9116], ["O", 0.327, 0.5048, 0.6203], ["Zn", 0.9854, 0.2978, 0.691], ["Zn", 0.1435, 0.9711, 0.642], ["O", 0.6592, 0.6219, 0.6323], ["O", 0.4665, 0.4866, 0.579], ["Zn", 0.9079, 0.778, 0.8073], ["Si", 0.5251, 0.0948, 0.7973], ["O", 0.6701, 0.491, 0.7552], ["O", 0.8601, 0.503, 0.7213], ["O", 0.0326, 0.0184, 0.8575], ["N", 0.2514, 0.6716, 0.8578], ["O", 0.0067, 0.5198, 0.9654], ["Zn", 0.3867, 0.6233, 0.8461], ["O", 0.4899, 0.8217, 0.6308]]}, "definitions": "The barrier for holes is the channel's valence edge less the insulator's, and that for electrons is the insulator's conduction edge less the channel's. By our own rule, the glass's valence edge passes over one filled level for every 20 anions, which in oxides usually puts it 0.2 to 0.7 eV under the highest, and with nitrogen can put it further. Its conduction edge passes over up to as many empty levels that are spread over fewer than ten atoms.", "run_times": ["r²SCAN and HSE06 on the channel's crystal (4 atoms): 11 s on 16 vCPUs (Intel Xeon).", "melt, quench and vibrations of the glass with PET-MAD, 6 runs (136 atoms): 2,108 to 3,114 s each on 4 vCPUs (AMD EPYC, Intel Xeon).", "r²SCAN relaxation of the glass in the DFT code, 6 runs (136 atoms): 397 to 1,046 s each on 16 vCPUs (AMD EPYC, Intel Xeon).", "levels of the glass in the DFT code, once with HSE06 and twice with dielectric-dependent PBE0, 6 runs (136 atoms): 532 to 1,501 s each on 16 vCPUs (AMD EPYC, Intel Xeon).", "melt and quench of the insulator on the channel with PET-MAD, 10 runs (323 atoms): 772 to 1,917 s each on 16 vCPUs (AMD EPYC, Intel Xeon).", "r²SCAN relaxation of the stack in the DFT code, 10 runs (413 atoms): 379 to 1,086 s each on 16 vCPUs (AMD EPYC, Intel Xeon)."]}